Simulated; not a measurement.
{"formula": "CdP4", "space_group": "P2_1/c", "property": "the gap and the moments in a hybrid functional", "method": {"name": "a hybrid functional, starting from the crystal as relaxed in r²SCAN", "program": "dft", "settings": {"hybrid": "B3LYP"}, "run_in": "B3LYP", "as_run": ["The DFT code calculated the crystal as relaxed in r²SCAN, with no atom moved, in B3LYP, which has 20% exact exchange at every range, with parameters fitted to molecules."], "in_general": "Bands and any moments are made self-consistent in the hybrid from the ground state's magnetic order, with atoms held and without spin–orbit coupling. The less a crystal screens, the more exact exchange it needs. In our tests against 125 nonmagnetic solids' measured gaps, HSE06 was mostly nearer where PBE0 gave under 5 eV, which averaged 0.5 too wide. PBE0 was nearer above. Beyond 6.5 eV both fell short. The DFT code gives the levels and the moments, and our own scripts find the band edges among them."}, "notes": ["The DFT code calculated the crystal as relaxed in r²SCAN, with no atom moved, in B3LYP, which has 20% exact exchange at every range, with parameters fitted to molecules."], "values": {"band_gap_by_B3LYP_in_eV": 1.55}, "structure": {"cell": {"a": 5.29, "b": 5.176, "c": 7.662, "beta": 99.48}, "sites": [["Cd", "2a", 0, 0, 0], ["P", "4e", 0.2622, 0.2104, 0.7517], ["P", "4e", 0.3995, 0.602, 0.1002]], "relaxed_in": "r²SCAN", "starting_structure": "a measured one from the Crystallography Open Database"}, "notes_on_the_results": {"notes": ["Band gap (B3LYP): 1.55 eV, indirect, from Γ to a point near k = (0.11, 0, −0.21). At their nearest, the two edges' k-points lie 0.20 Å⁻¹ apart. The least direct gap is 1.71 eV, at a point near k = (0.05, 0, −0.02). r²SCAN's own gap is 0.62 eV, and its least direct gap is 0.81 eV. Here k is in the reciprocal axes of the conventional cell."]}, "run_times": {"this_calculation": ["B3LYP single point (10 atoms, 72 k-points): 26 s on 16 vCPUs (AMD EPYC).", "B3LYP single point with band energies (10 atoms, 72 k-points, bands at 6 k-points): 2.4 min on 16 vCPUs (Intel Xeon).", "Together these used 45 vCPU-minutes."]}}